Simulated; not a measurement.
{"formula": "CrCl3", "space_group": "C2/m", "property": "cell", "units": {"volume": "Å³ per atom", "a": "Å", "b": "Å", "c": "Å", "β": "degrees"}, "notes": ["A calculated cell leaves out zero-point and thermal expansion, unless its method names them.", "The starting structure is a calculated one from the Materials Project, with 8 atoms in the primitive cell.", "An early structure has it in P3₂12. This is the accepted one at room temperature, in C2/m.", "The ground states with a U are in r²SCAN+U+rVV10 (U = 1 eV on Cr) and PBE+U (U = 2.8 eV on Cr).", "Each ground state has the lowest of a few collinear magnetic orders, which needn't be the real crystal's.", "A method without structure_from relaxed the crystal itself. Its time sums all of its runs on this crystal, with any search of magnetic orders. A method with structure_from starts from that ground state, whose runs its time leaves out, and so does one with relaxed_again_from, which then relaxes the crystal by its own method. Runs on elements and free atoms, which many crystals share, are mostly left out too. Machines differ, so like runs' times can differ severalfold. K-points are counted before symmetry."], "caution": "Some of these results are doubtful; see the notes after them.", "calculated": {"the local density approximation": [{"method": "LDA", "program": "our DFT code", "values": {"volume": 20.26, "a": 5.767, "b": 9.978, "c": 5.929, "β": 108.16}, "magnetic_order": "antiferromagnetic", "vCPU_hours": 0.43, "longest_run": "Our DFT code, LDA single point with band energies (8 atoms, 252 k-points, bands at 69 k-points, spin-polarised): 18 s on 16 vCPUs (AMD EPYC)"}], "GGAs": [{"method": "BLYP", "program": "our DFT code", "caution": "Some of these results are doubtful; see the notes after them.", "values": {"volume": 43.89, "a": 6.193, "b": 10.727, "c": 10.755, "β": 100.6}, "magnetic_order": "ferromagnetic, undecided", "vCPU_hours": 1.6, "longest_run": "Our DFT code, BLYP relaxation (32 atoms, 48 k-points, spin-polarised, 6 steps): 2.7 min on 16 vCPUs (Intel Xeon)", "notes_on_the_results": {"notes": ["Its relaxation moved far from the starting structure, so its bonding may differ from the real crystal's."]}}, {"method": "PBE", "program": "VASP 6.6.1", "values": {"volume": 26.79, "a": 6.062, "b": 10.498, "c": 6.995, "β": 105.7}, "magnetic_order": "ferromagnetic, undecided"}, {"method": "PBE", "program": "our DFT code", "values": {"volume": 26.83, "a": 6.062, "b": 10.498, "c": 6.986, "β": 105.08}, "magnetic_order": "ferromagnetic, undecided", "vCPU_hours": 1.0, "longest_run": "Our DFT code, PBE relaxation (16 atoms, 32 k-points, spin-polarised, 10 steps): 52 s on 16 vCPUs (Intel Xeon)"}, {"method": "PBEsol", "program": "our DFT code", "values": {"volume": 23.56, "a": 5.935, "b": 10.278, "c": 6.452, "β": 106.67}, "magnetic_order": "ferromagnetic, undecided", "vCPU_hours": 0.36, "longest_run": "Our DFT code, PBEsol relaxation (8 atoms, 48 k-points, spin-polarised, 9 steps): 16 s on 4 vCPUs (AMD EPYC)"}, {"method": "PBEsol", "program": "VASP 6.6.1", "values": {"volume": 23.46, "a": 5.935, "b": 10.277, "c": 6.429, "β": 106.83}, "magnetic_order": "ferromagnetic, undecided"}, {"method": "revPBE", "program": "our DFT code", "caution": "Some of these results are doubtful; see the notes after them.", "values": {"volume": 32.6, "a": 6.158, "b": 10.666, "c": 8.199, "β": 104.36}, "magnetic_order": "ferromagnetic, undecided", "vCPU_hours": 0.56, "longest_run": "Our DFT code, revPBE relaxation (8 atoms, 48 k-points, spin-polarised, 12 steps): 18 s on 4 vCPUs (AMD EPYC)", "notes_on_the_results": {"notes": ["Its relaxation moved far from the starting structure, so its bonding may differ from the real crystal's."]}}, {"method": "RPBE", "program": "our DFT code", "caution": "Some of these results are doubtful; see the notes after them.", "values": {"volume": 29.84, "a": 6.182, "b": 10.707, "c": 7.449, "β": 104.47}, "magnetic_order": "ferromagnetic, undecided", "vCPU_hours": 0.64, "longest_run": "Our DFT code, RPBE single point with band energies (8 atoms, 192 k-points, bands at 44 k-points, spin-polarised): 32 s on 16 vCPUs (Intel Xeon)"}], "GGAs with dispersion forces": [{"method": "BEEF-vdW", "program": "VASP 6.6.1", "values": {"volume": 24.6, "a": 6.109, "b": 10.576, "c": 6.408, "β": 108.08}, "magnetic_order": "ferromagnetic, undecided"}, {"method": "optB86b-vdW", "program": "VASP 6.6.1", "values": {"volume": 22.14, "a": 5.959, "b": 10.318, "c": 6.075, "β": 108.53}, "magnetic_order": "ferromagnetic, undecided"}, {"method": "optB88-vdW", "program": "VASP 6.6.1", "values": {"volume": 22.36, "a": 5.99, "b": 10.368, "c": 6.08, "β": 108.65}, "magnetic_order": "ferromagnetic, undecided"}, {"method": "PBE+D3", "program": "our DFT code", "caution": "Some of these results are doubtful; see the notes after them.", "values": {"volume": 22.15, "a": 5.955, "b": 10.31, "c": 6.084, "β": 108.4}, "magnetic_order": "ferromagnetic, undecided", "vCPU_hours": 0.68, "longest_run": "Our DFT code, PBE+D3 relaxation (16 atoms, 120 k-points, spin-polarised, 2 steps): 26 s on 16 vCPUs (AMD EPYC)"}, {"method": "rev-vdW-DF2", "program": "VASP 6.6.1", "values": {"volume": 22.22, "a": 5.967, "b": 10.33, "c": 6.083, "β": 108.49}, "magnetic_order": "ferromagnetic, undecided"}, {"method": "revPBE+D3", "program": "our DFT code", "caution": "Some of these results are doubtful; see the notes after them.", "values": {"volume": 21.47, "a": 5.923, "b": 10.215, "c": 5.997, "β": 108.78}, "magnetic_order": "antiferromagnetic, undecided", "vCPU_hours": 0.8, "longest_run": "Our DFT code, revPBE+D3 single point with band energies (16 atoms, 120 k-points, bands at 33 k-points, spin-polarised): 52 s on 16 vCPUs (Intel Xeon)"}, {"method": "rVV10", "program": "VASP 6.6.1", "values": {"volume": 22.25, "a": 5.983, "b": 10.352, "c": 6.066, "β": 108.65}, "magnetic_order": "antiferromagnetic"}, {"method": "vdW-DF-cx", "program": "VASP 6.6.1", "values": {"volume": 22.38, "a": 5.946, "b": 10.297, "c": 6.153, "β": 108.15}, "magnetic_order": "ferromagnetic, undecided"}, {"method": "vdW-DF2", "program": "VASP 6.6.1", "values": {"volume": 24.18, "a": 6.153, "b": 10.647, "c": 6.234, "β": 108.7}, "magnetic_order": "ferromagnetic, undecided"}, {"method": "vdW-DF3-opt2", "program": "VASP 6.6.1", "values": {"volume": 21.87, "a": 5.946, "b": 10.294, "c": 6.031, "β": 108.61}, "magnetic_order": "ferromagnetic, undecided"}], "meta-GGAs": [{"method": "LAK", "program": "VASP 6.6.1", "values": {"volume": 23.15, "a": 6.062, "b": 10.488, "c": 6.149, "β": 108.68}, "magnetic_order": "ferromagnetic, undecided"}, {"method": "MS2", "program": "VASP 6.6.1", "values": {"volume": 24.37, "a": 6.014, "b": 10.416, "c": 6.512, "β": 107.08}, "magnetic_order": "ferromagnetic, undecided"}, {"method": "revTPSS", "program": "VASP 6.6.1", "caution": "Some of these results are doubtful; see the notes after them.", "values": {"volume": 28.61, "a": 6.017, "b": 10.421, "c": 7.539, "β": 104.44}, "magnetic_order": "ferromagnetic, undecided"}, {"method": "r²SCAN", "program": "our DFT code", "values": {"volume": 23.56, "a": 6.01, "b": 10.407, "c": 6.328, "β": 107.74}, "magnetic_order": "ferromagnetic, undecided", "vCPU_hours": 0.58, "longest_run": "Our DFT code, r²SCAN single point with band energies (8 atoms, 216 k-points, bands at 51 k-points, spin-polarised): 21 s on 16 vCPUs (Intel Xeon)"}, {"method": "r²SCAN", "program": "VASP 6.6.1", "values": {"volume": 23.5, "a": 6.009, "b": 10.405, "c": 6.315, "β": 107.79}, "magnetic_order": "ferromagnetic, undecided"}, {"method": "r²SCAN", "program": "ABINIT 10.8.3", "values": {"volume": 23.71, "a": 6.015, "b": 10.416, "c": 6.359, "β": 107.76}, "magnetic_order": "ferromagnetic, undecided"}, {"method": "r²SCAN+D3", "program": "our DFT code", "caution": "Some of these results are doubtful; see the notes after them.", "values": {"volume": 22.23, "a": 5.965, "b": 10.326, "c": 6.09, "β": 108.51}, "magnetic_order": "ferromagnetic, undecided", "vCPU_hours": 0.8, "longest_run": "Our DFT code, r²SCAN+D3 single point with band energies (8 atoms, 240 k-points, bands at 114 k-points, spin-polarised): 32 s on 16 vCPUs (AMD EPYC)"}, {"method": "r²SCAN+D4", "program": "our DFT code", "values": {"volume": 22.5, "a": 5.977, "b": 10.347, "c": 6.134, "β": 108.37}, "magnetic_order": "ferromagnetic, undecided", "vCPU_hours": 0.68, "longest_run": "Our DFT code, r²SCAN+D4 single point with band energies (8 atoms, 240 k-points, bands at 114 k-points, spin-polarised): 23 s on 16 vCPUs (AMD EPYC)"}, {"method": "r²SCAN+rVV10", "program": "our DFT code", "values": {"volume": 22.18, "a": 5.962, "b": 10.322, "c": 6.082, "β": 108.52}, "magnetic_order": "ferromagnetic, undecided", "vCPU_hours": 0.79, "longest_run": "Our DFT code, r²SCAN+rVV10 single point with band energies (8 atoms, 240 k-points, bands at 15 k-points, spin-polarised): 21 s on 16 vCPUs (Intel Xeon)"}, {"method": "r²SCAN-L", "program": "VASP 6.6.1", "values": {"volume": 23.11, "a": 5.995, "b": 10.388, "c": 6.244, "β": 108.04}, "magnetic_order": "ferromagnetic, undecided"}, {"method": "SCAN", "program": "VASP 6.6.1", "values": {"volume": 23.18, "a": 5.997, "b": 10.385, "c": 6.26, "β": 107.93}, "magnetic_order": "ferromagnetic, undecided"}], "functionals with a Hubbard U": [{"method": "PBE+U", "program": "our DFT code", "values": {"volume": 27.19, "a": 6.108, "b": 10.578, "c": 6.978, "β": 105.23}, "magnetic_order": "ferromagnetic, undecided", "vCPU_hours": 0.67, "longest_run": "Our DFT code, PBE+U relaxation (8 atoms, 180 k-points, spin-polarised, 2 steps): 29 s on 16 vCPUs (Intel Xeon)"}, {"method": "r²SCAN+U+rVV10", "program": "our DFT code", "values": {"volume": 22.3, "a": 5.976, "b": 10.345, "c": 6.086, "β": 108.55}, "magnetic_order": "ferromagnetic, undecided", "vCPU_hours": 0.82, "longest_run": "Our DFT code, r²SCAN+U+rVV10 single point (32 atoms, 10 k-points, spin-polarised, light settings): 24 s on 16 vCPUs (Intel Xeon)"}], "hybrid functionals": [{"method": "B3LYP", "program": "our DFT code", "caution": "Some of these results are doubtful; see the notes after them.", "values": {"volume": 39.3, "a": 6.132, "b": 10.621, "c": 9.874, "β": 102.1}, "magnetic_order": "ferromagnetic, undecided", "vCPU_hours": 8.2, "longest_run": "Our DFT code, B3LYP relaxation (16 atoms, 15 k-points, spin-polarised, 20 steps): 12 min on 16 vCPUs (Intel Xeon)", "notes_on_the_results": {"notes": ["Its relaxation moved far from the starting structure, so its bonding may differ from the real crystal's."]}}, {"method": "HSE06", "program": "our DFT code", "values": {"volume": 26.36, "a": 6.03, "b": 10.444, "c": 6.964, "β": 105.95}, "magnetic_order": "ferromagnetic, undecided", "vCPU_hours": 4.6, "longest_run": "Our DFT code, HSE06 single point (16 atoms, 15 k-points, spin-polarised): 6.5 min on 16 vCPUs (Intel Xeon)"}, {"method": "HSE06+D3", "program": "our DFT code", "caution": "Some of these results are doubtful; see the notes after them.", "values": {"volume": 21.66, "a": 5.924, "b": 10.259, "c": 6.018, "β": 108.61}, "magnetic_order": "ferromagnetic, undecided", "vCPU_hours": 3.4, "longest_run": "Our DFT code, HSE06+D3 single point (8 atoms, 30 k-points, spin-polarised): 3.0 min on 16 vCPUs (Intel Xeon)"}, {"method": "HSEsol", "program": "our DFT code", "values": {"volume": 23.84, "a": 5.944, "b": 10.294, "c": 6.514, "β": 106.91}, "magnetic_order": "ferromagnetic, undecided", "vCPU_hours": 10, "longest_run": "Our DFT code, HSEsol relaxation (16 atoms, 15 k-points, spin-polarised, 8 steps): 13 min on 16 vCPUs (AMD EPYC)"}, {"method": "PBE0", "program": "our DFT code", "values": {"volume": 26.33, "a": 6.027, "b": 10.439, "c": 6.961, "β": 105.89}, "magnetic_order": "ferromagnetic, undecided", "vCPU_hours": 4.0, "longest_run": "Our DFT code, PBE0 relaxation (16 atoms, 15 k-points, spin-polarised, 10 steps): 5.4 min on 16 vCPUs (AMD EPYC)"}, {"method": "r²SCAN0", "program": "our DFT code", "values": {"volume": 23.62, "a": 6.001, "b": 10.391, "c": 6.361, "β": 107.68}, "magnetic_order": "ferromagnetic, undecided", "vCPU_hours": 3.0, "longest_run": "Our DFT code, r²SCAN0 single point (16 atoms, 15 k-points, spin-polarised): 4.0 min on 16 vCPUs (Intel Xeon)"}, {"method": "r²SCANh", "program": "our DFT code", "values": {"volume": 23.55, "a": 6.008, "b": 10.402, "c": 6.329, "β": 107.74}, "magnetic_order": "ferromagnetic, undecided", "vCPU_hours": 3.1, "longest_run": "Our DFT code, r²SCANh single point (16 atoms, 15 k-points, spin-polarised): 2.6 min on 16 vCPUs (AMD EPYC)"}]}, "without_a_value": [{"methods": ["AM05 in VASP"], "why": "It gave no result. The electrons did not reach self-consistency."}, {"methods": ["OFR2 in VASP"], "why": "Our set-up doesn't run it."}], "notes_on_the_results": {"notes_on_several_methods": [{"methods": ["BLYP", "revPBE", "RPBE", "revTPSS", "B3LYP"], "note": "Its layers, chains or molecules are all but unbound in this functional, so its volume probably depends on where the relaxation stopped."}, {"methods": ["PBE+D3", "revPBE+D3", "r²SCAN+D3", "HSE06+D3"], "note": "D3's coefficients change steeply with this crystal's size, which may have given it a false cell, energy, modulus or magnetic order."}]}}